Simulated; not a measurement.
{"formula": "AlPO4", "space_group": "I-4", "property": "lattice thermal conductivity", "of": {"temperature_K": 600}, "method": {"name": "the phonons' Boltzmann equation with three-phonon, four-phonon and isotope scattering, and wave-like tunnelling between branches, on forces from r²SCAN", "program": "The DFT code, phono3py 4.13 and FourPhonon 1.3, with our own scripts for the force constants", "known_error": "In our tests near 300 K, some in PBEsol, crystals that were too anharmonic for this method or had imaginary modes came out at 0.3 to 4 times the measured value."}, "notes": ["The crystal is taken as perfectly ordered, and any mixing of its elements on one kind of site, as in a solid solution, would usually lower the conductivity, and greatly if their masses differ widely.", "Wavevectors q are in the reciprocal axes of the conventional cell.", "The remaining notes are on the crystal's structure and ground state.", "A real form can lie above another if it is made at high pressure or temperature. DFT can also misrank two forms, as r²SCAN puts rutile above anatase, and hcp Co above bcc.", "The gap in r²SCAN is typically 20 to 30% too narrow, by our tests."], "caution": "Some of these results are doubtful; see the notes after them.", "values": {"conductivity_W_per_m_K": null}, "structure": {"cell": {"a": 5.003, "c": 7.388}, "sites": [["Al", "2a", 0, 0, 0], ["P", "2c", 0, 0.5, 0.25], ["O", "8g", 0.0995, 0.2696, 0.1323]], "relaxed_in": "r²SCAN", "starting_structure": "a calculated one from the Materials Project"}, "ground_state": {"method": "r²SCAN", "program": "dft", "energy_above_hull_meV_per_atom": 7, "magnetic_order": "none"}, "notes_on_the_results": {"notes": ["The conductivity isn't settled, since the calculation gives its phonons a mean width of 11.3% of their frequencies, which is too wide for the method, whose limit is 8%. That width may be the method's error, since the crystal has stiff bonds, with phonons up to 1239 cm⁻¹, and where such bonds swing, as in a molecular ion, this method can overstate four-phonon scattering. Without four-phonon scattering, whose calculated rates are unsure once they are so high, the mean width would be 3.7%. The fitted force constants give no imaginary phonon.", "The solution itself came to 1.89 W/(m K), as a mean over directions. That and the figures below may be far off, and count as no values. In our tests, crystals that were too anharmonic mostly came out at 0.4 to 0.9 times their measured conductivities, but CuI at 4 times. The force constants were fitted to the forces in 244 randomly displaced supercells, with Born charges found by perturbation theory with r²SCAN.", "By direction, the solution came to 1.92 W/(m K) in the plane of a and b, and 1.84 along c.", "The heat capacity is 2.25 MJ/(m³ K). In displacements as large as classical thermal motion's, the cubic forces are 18% of the harmonic ones. The strongest bonds set that figure, which says little of a loosely held atom. Over all the modes, most of which carry little heat, the phonons' widths are on average 11.3% of their frequencies, and would be 3.7% without four-phonon scattering. Four-phonon collisions make 58% of the scattering of those that carry the heat.", "Half of the heat is carried by phonons below 133 cm⁻¹, and nine tenths below 518, in a spectrum that reaches 1239 and whose widest gap runs from 754 to 1104. Half is carried by free paths of over 1.2 nm, in modes that hold 7.5% of the heat capacity. Half is carried by phonons that are faster than 4.0 km/s, and half by those that live longer than 0.34 ps. These medians follow whichever modes still carry the heat, so more scattering can raise them.", "By frequency, in steps of 100 cm⁻¹ from zero, the shares of the heat are 35, 36, 10, 4, 3, 5 and 5%, with 1% above 700. By branch, counted from the lowest at each wavevector, the first 6 carry 15, 23, 27, 6, 6 and 4%, and the other 12 together 18%.", "These are the 8 modes with the largest shares of the heat on this mesh of 2,178 wavevectors, each with its number of equivalent wavevectors, its frequency, speed and lifetime, and their joint share: branch 2 at q = (1/11, 0, 0), ×4, 18 cm⁻¹, 3.4 km/s, 6.2 ps, 1.0%; branch 2 at q = (1/11, 1/11, 0), ×4, 36 cm⁻¹, 5.0 km/s, 3.0 ps, 0.8%; branch 3 at q = (1/11, 0, 0), ×4, 36 cm⁻¹, 5.7 km/s, 1.1 ps, 0.5%; branch 1 at q = (1/11, 0, 0), ×4, 13 cm⁻¹, 2.3 km/s, 6.7 ps, 0.5%; branch 2 at q = (4/11, 0, 1/9), ×8, 81 cm⁻¹, 5.4 km/s, 1.1 ps, 0.5%; branch 3 at q = (1/11, 0, 1/9), ×8, 43 cm⁻¹, 5.7 km/s, 0.66 ps, 0.5%; branch 3 at q = (2/11, 0, 2/3), ×8, 146 cm⁻¹, 6.3 km/s, 0.75 ps, 0.4%; branch 1 at q = (1/11, 1/11, 1/9), ×8, 27 cm⁻¹, 2.9 km/s, 2.5 ps, 0.4%. The modes nearest Γ also stand for the longer waves that the mesh misses, so their shares, and those of the lowest frequencies, depend on the mesh. The four-phonon rates are sampled at random, so the lifetime and share of a mode that is scattered mostly that way can be far off.", "It would be the same with one isotope of each element, and 1% lower by relaxation times, which treat every collision as resisting the flow. Tunnelling between modes gives 35% of it, or 0.66 W/(m K), which is left out of the shares of the heat above. In grains of 100 nm, whose walls scatter every phonon, it is 1.87 W/(m K), or 99% as much. That includes 0.66 W/(m K) of tunnelling, which was calculated again with the walls' scattering added to the modes' widths. Of the heat in those grains, tunnelling aside, half is carried below 135 cm⁻¹ and nine tenths below 519, and the lowest three branches carry 65%. With tunnelling, the conductivity within such a grain is 1.89 W/(m K) along a, 1.89 along b and 1.81 along c. Tunnelling isn't calculated again for the mean value with one isotope of each element, but is held at 0.66 W/(m K). No value is given without four-phonon scattering, since it came out over three times as high or unphysical, as can happen where a mode has almost no three-phonon decay on the mesh.", "By the fitted force constants, the lowest optical mode at Γ is 127 cm⁻¹, with 98% of its kinetic energy on O; and the lowest mode of the waves that double the cell, at the zone-boundary point q = (0, 0, 1), is 35 cm⁻¹, with 77% of its kinetic energy on O, 12% on P and 11% on Al. Under 40 cm⁻¹ the fit can be off by tens of cm⁻¹, and can hide a weak instability. A mode can be low because its atoms are heavy, so these shares needn't show which atom is held most loosely.", "At 600 K its phonons are strongly damped. Heat then also shifts their frequencies, which is left out, and can change the value by a third or more. The widths and the four-phonon share may be too high, and the conductivity too low, since the crystal has stiff bonds, with phonons up to 1239 cm⁻¹, and where such bonds swing, as in a molecular ion, this method can overstate four-phonon scattering.", "A separate calculation of its harmonic spectrum, by frozen waves, found no imaginary mode at its own wavevectors.", "The remaining notes are on the crystal's structure and ground state.", "The crystal lies 7 meV per atom above another structure of this formula, a measured one (COD 9010367) in space group P3_121."]}, "run_times": {"this_property": ["Drawing of randomly displaced supercells: 2 s on 4 vCPUs (AMD EPYC).", "r²SCAN single point, 248 runs: from 4 s (18 atoms, 9 k-points) to 14 s (30 atoms, 12 k-points) on 4 vCPUs (AMD EPYC), summing to 35 min.", "r²SCAN DFPT permittivity and Born charges with their ground state (6 atoms, 5×5×5 k-mesh, further k-points of its own for the field's response): 6 s on 4 vCPUs (Intel Xeon 6975P-C).", "phono3py and FourPhonon, phonon Boltzmann transport with three-phonon scattering and randomly sampled four-phonon processes, after a fit of force constants to given forces (6 atoms, 2,178 three-phonon q-points): 4.7 min on 16 vCPUs (AMD EPYC).", "Together these used 3.6 vCPU-hours."]}}